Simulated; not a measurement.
{"formula": "TiOBr", "space_group": "Pmmn", "property": "relaxed structure and ground state", "method": {"name": "revPBE+D3", "program": "dft", "in_general": "The crystal is relaxed with density functional theory in a plane-wave PAW code, using revPBE+D3, with spin. That is revPBE, a GGA functional, with the D3(BJ) correction for dispersion forces. DFT starts from a learned potential's guess (PET-MAD or PET-OMat) where that lies near the starting structure, and from the starting structure too where the guess goes far. A few collinear magnetic orders are tried wherever a moment survives, and the relaxation keeps the starting symmetry unless such an order lowers it. All this is at 0 K, for perfectly ordered crystals, without zero-point energy, spin–orbit coupling or a Hubbard U."}, "structure": {"origin_choice": 2, "cell": {"a": 3.341, "b": 4.005, "c": 7.755}, "sites": [["Ti", "2a", 0.25, 0.25, 0.0821], ["O", "2b", 0.25, 0.75, 0.0753], ["Br", "2b", 0.25, 0.75, 0.6669]], "relaxed_in": "revPBE+D3", "starting_structure": "a measured one from the Crystallography Open Database", "before_relaxation": {"space_group": "Pmmn", "origin_choice": 2, "cell": {"a": 3.487, "b": 3.787, "c": 8.529}, "sites": [["Ti", "2a", 0.25, 0.25, 0.1108], ["O", "2b", 0.25, 0.75, 0.055], ["Br", "2b", 0.25, 0.75, 0.672]]}}, "values": {"volume_Å3_per_atom": 17.29, "density_g_per_cm3": 4.6, "formation_energy_eV_per_atom": -2.04, "band_gap_eV": 0.0, "magnetic_order": "none"}, "measured": ["Measured at an unlisted temperature: a = 3.487 Å, b = 3.787 Å and c = 8.529 Å (Zeitschrift für anorganische und allgemeine Chemie 387, 137, 1972; COD 1523160). The relaxed volume is 7.9% smaller. In the measured cell, the relaxed fractional coordinates put every atom within 0.25 Å of its measured place."], "notes_on_the_results": {"notes": ["Relaxed TiOBr: space group Pmmn, 6 atoms in the primitive cell, 17.29 Å³ per atom, 4.60 g/cm³", "Neighbours: Ti has 4 O (2 at 2.00 and 2 at 2.07 Å) and 2 Br at 2.57 Å [TiO₄Br₂ octahedron, angles 81 to 108°]. O has 4 Ti (2 at 2.00 and 2 at 2.07 Å). Br has 2 Ti at 2.57 Å (81° apart). The shortest Ti–Ti distance is 2.90 Å.", "The strongest bonds, judged by their lengths, form layers, and the shortest contact between those is Br–Br at 3.67 Å.", "DFT ends in this structure both from the starting structure and from a learned potential's guess.", "Formation energy: −2.040 eV per atom, from ω-Ti (space group P6/mmm; revPBE+D3 puts this form 19 meV per atom lower than hcp Ti), O₂ molecules and solid Br₂ (space group Cmce).", "Magnetism: no moments. No lower state came from starting with parallel or opposed spins.", "Band gap (revPBE+D3): none, so it is a metal. The density of states at the Fermi level, averaged over about 0.1 eV, is 0.56 per eV per atom."]}, "run_times": {"this_calculation": ["revPBE+D3 single point, 14 runs: from 3 s (6 atoms, 168 k-points, spin-polarised, light settings) to 9 s (12 atoms, 90 k-points, spin-polarised, light settings) on 4 vCPUs (AMD EPYC), summing to 75 s.", "revPBE+D3 relaxation, 4 runs (6 atoms): from 5 s (144 k-points, 5 steps) to 19 s (336 k-points, 12 steps) on 4 vCPUs (AMD EPYC), summing to 57 s.", "revPBE+D3 relaxation (6 atoms, 880 k-points, 7 steps): 9 s on 16 vCPUs (Intel Xeon).", "revPBE+D3 single point with band energies (6 atoms, 432 k-points, bands at 338 k-points): 7 s on 4 vCPUs (AMD EPYC).", "s-dftd3, D3 dispersion energies at several volumes (6 atoms): 1 s on 4 vCPUs (AMD EPYC).", "Together these used 12 vCPU-minutes."]}}